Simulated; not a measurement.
{"formula": "Y3O4Br", "space_group": "Cmcm", "property": "point defect", "of": {"defect": "Zr on Y's site", "site": ["Y", "4c", 0, 0.3819, 0.25]}, "method": {"name": "r²SCAN supercell at one k-point, searched from several starting structures in PBEsol, corrected for its size, and set against HSE06's band edges", "program": "VASP 6.6.1, with our DFT code for the band edges and the permittivity, and pydefect 0.10.1 for the correction"}, "notes": ["Charges from +1 to −1 were calculated, in a supercell of 80 atoms whose images lie 11.6 Å apart. There, at one mean-value k-point, away from Γ, VASP relaxed twelve defect structures with PBEsol, and then, with r²SCAN, the best at each charge that the defect held. A relaxation stops, often at its first step in the second functional, once it is predicted to gain under 4 meV more in the first or 8 meV in the second, and that gain is counted. One that runs out of steps may have up to 50 meV left. The size correction (after Kumagai and Oba) uses a static permittivity of 9.4 to 15.0 by axis. Of two sites it is on the one that is lowest at a charge of +1, by 0.16 eV in PBEsol. Its other charges were started only there, and on another site its levels may differ.", "Where Zr has a partly filled d or f shell, its levels are less sure, since r²SCAN misplaces such a shell.", "The remaining notes are on the crystal's structure and ground state.", "The gap in r²SCAN is typically 20 to 30% too narrow, by our tests."], "caution": "Some of these results are doubtful; see the notes after them.", "structure": {"cell": {"a": 4.064, "b": 11.721, "c": 11.616}, "sites": [["Y", "4c", 0, 0.3819, 0.25], ["Y", "8f", 0, 0.3141, 0.603], ["O", "4c", 0, 0.5666, 0.25], ["O", "4c", 0, 0.809, 0.25], ["O", "8f", 0, 0.27, 0.0896], ["Br", "4a", 0, 0, 0]], "relaxed_in": "r²SCAN", "starting_structure": "a calculated one from the Materials Project"}, "values": {"host_band_gap_eV": 5.77, "stable_charges": [1, 0], "further_charges_may_be_stable": true, "transition_levels": [{"charges": "+1/0", "above_valence_band_eV": null, "below_conduction_band_eV": null}], "formation_energy_with_fermi_level_at_valence_band_top_eV": {"+1": -4.12, "0": null, "-1": 7.04}, "formation_energy_with_fermi_level_in_mid_gap_eV": -1.23, "growth_for_these_energies": {"favours_the_defect": "most", "chemical_potentials_from_elements_at_0_K_eV": {"Zr": -0.18, "Y": -1.23}, "in_equilibrium_with": ["solid Y₂O₃ from the Materials Project", "solid ZrO (structure by analogy)", "solid Y₄Zr₃O₁₂ from the Materials Project"]}, "unpaired_electrons": {"+1": 0, "0": 1}}, "ground_state": {"method": "r²SCAN", "program": "our DFT code", "energy_above_hull_meV_per_atom": 0, "magnetic_order": "none"}, "notes_on_the_results": {"notes": ["Aligned by the mean electrostatic potential, HSE06's valence-band top lies 0.73 eV below r²SCAN's, and its conduction-band bottom 0.09 eV above r²SCAN's, whose gap is 4.95 eV with the supercell's settings. Unless it is said below, a deep level stays put while those edges move, so its depth changes by that edge's shift.", "It isn't known whether the defect can turn negative.", "At a charge of +1, it has 5 O at 2.01 to 2.10 Å, where Y had 5 O at 2.17 to 2.28 Å. At a charge of 0 the defect has the localised electron. 84% of its orbital is on one Zr. The Zr's 5 bonds to O, of 2.01 to 2.10 Å, lengthen by between 0.03 and 0.13 Å.", "At a charge of −1 it or the atoms near it can rearrange, but the best such structure that was found misses being stable by 0.68 eV where it comes nearest: it has 4 O at 2.02 to 2.16 Å, where Y had 5 O at 2.17 to 2.28 Å (of which 1 O is now 2.72 Å away), and lies 0.4 Å off the site.", "The following capture's numbers are only for information, and aren't settled, since the energy of one of its two charges isn't. At a charge of 0 the defect can capture a hole from the valence-band top, which frees 4.70 eV. The atoms then move, by 1.8 amu^½ Å in mass-weighted distance, and give 1.02 eV to phonons, so the emission peaks at 3.68 eV. Of that relaxation, 0.33 eV is the correction for the cell's size, mostly for the ions' polarisation beyond it. The motion and its forces are only those within the cell. By the forces that set off that motion, the phonons' mean energy is 67 meV, and so the Huang–Rhys factor is 15. That makes the band 0.62 eV wide at half its height in the cold, and 0.67 eV at 300 K. The two states' parabolas cross 3.3 eV up, which is the classical barrier to capture without light. Any error in HSE06's gap passes into these energies.", "At a charge of 0 the electron settles deeply on Zr, whose empty d levels r²SCAN may put far too low, so that charge's energy and levels aren't settled.", "These numbers aren't settled, and are only for information. With the Fermi level at the valence-band top, the formation energy came out at 0.58 eV at a charge of 0. A localised carrier's energy is from an orbital of the distorted cell without it, and moves with its band edge from r²SCAN to HSE06. Counted from the valence-band top, the runs put the level (+1/0) at 4.70 eV.", "Br₂ and O₂ are taken as no richer than at 1000 K and 1 bar, and all else is at 0 K. With the Fermi level less than 4.12 eV above the valence-band top its energy is below zero, so it would form until it had pushed the Fermi level back.", "Only the nearest neighbours are listed, so longer bonds may be left out. HSE06 often makes so wide a gap too narrow, by a few tenths of an eV or, in the widest, by over 2 eV, so levels may lie further from one edge or both than is given, and one just inside the true gap may be missed. The edges' error also passes into the formation energies of charged states, and of those with a shallow or localised carrier."], "on_the_method": {"known_error": "Twenty donors' levels were 0.15 eV from measured ones on average, but the seven deeper than 0.1 eV were 0.4 off and the worst 1.4; formation energies were 0.5 eV off for Schottky and Frenkel pairs, nearly all in halides, and a like calculation of neutral oxygen vacancies was 0.8 eV off."}}, "run_times": {"this_property": ["Our DFT code, r²SCAN single point (16 atoms, 40 k-points): 7 s on 4 vCPUs (Intel Xeon 6975P-C).", "Our DFT code, HSE06 single point with band energies (16 atoms, 24 k-points, bands at 1 k-point): 62 s on 16 vCPUs (AMD EPYC).", "Our DFT code, r²SCAN single point with band energies (16 atoms, 96 k-points, bands at 4 k-points): 12 s on 4 vCPUs (AMD EPYC).", "Our DFT code, r²SCAN DFPT Γ-point phonons, permittivity and Born charges with their ground state (16 atoms, 40 k-points, further k-points of its own for the field's response): 46 s on 16 vCPUs (AMD EPYC).", "pydefect, finite-size charge corrections, 17 runs: 2 to 4 s each on 4 vCPUs (AMD EPYC), summing to 51 s.", "Its runs, timed or not, include those on the perfect crystal, and any on an element, but not those behind its hull of competing phases."]}}